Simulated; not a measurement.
{"formula": "LaGaOS2", "space_group": "Pbcm", "property": "point defect", "of": {"defect": "Mg on La's site"}, "method": {"name": "DD-RSH-CAM supercell at one k-point, with the atoms held where r²SCAN left them after a search in PBEsol, and corrected for its size", "program": "VASP 6.6.1, with our DFT code for the band gap and the permittivities, and pydefect 0.10.1 for the correction", "known_error": "Four deep acceptors' levels were 0.4 to 1.2 eV deeper than measured."}, "notes": ["Charges from +1 to −1 were calculated, in a supercell of 80 atoms whose images lie 11.6 Å apart. There, at one mean-value k-point, away from Γ, VASP relaxed ten defect structures with PBEsol, and then, with r²SCAN, the best at each charge that the defect held. A relaxation stops, often at its first step in the second functional, once it is predicted to gain under 4 meV more in the first or 8 meV in the second, and that gain is counted. One that runs out of steps may have up to 50 meV left. The size correction (after Kumagai and Oba) uses a static permittivity of 16 to 33 by axis.", "VASP then ran DD-RSH-CAM on four of the defect's structures and on the perfect cell, with the atoms held. Those are the states that were stable in r²SCAN or might become so, and the hybrid hasn't tested any other charge. The valence-band top is the perfect cell's highest level, moved by r²SCAN's step from its k-point to the true top, and the gap of 3.4 eV is DD-RSH-CAM's by our DFT code. DD-RSH-CAM's share of exact exchange falls from 100% at short range to 16% at long range, which is the inverse of the crystal's electronic permittivity, and is half way between at 0.4 Å.", "This Mg has no valence electron left to give once the defect's charge is −1, so at +1 the further holes are on the host's atoms. Only the nearest neighbours are listed, so longer bonds may be left out.", "In our tests on nine oxides of Zn, Cd or main-group metals, DD-RSH-CAM's gap was always wider than the measured one, by 0.7 eV on average. So this gap may be too wide, and levels may lie nearer one edge or both than is given.", "The remaining notes are on the crystal's structure and ground state.", "A real form can lie above another if it is made at high pressure or temperature. DFT can also misrank two forms, as r²SCAN puts rutile above anatase, and hcp Co above bcc.", "The gap in r²SCAN is typically 20 to 30% too narrow, by our tests."], "caution": "Some of these results are doubtful; see the notes after them.", "structure": {"cell": {"a": 5.791, "b": 11.51, "c": 5.574}, "sites": [["La", "4d", 0.1501, 0.1075, 0.25], ["Ga", "4d", 0.4815, 0.8351, 0.25], ["O", "4c", 0.3758, 0.25, 0], ["S", "4d", 0.0999, 0.8452, 0.25], ["S", "4d", 0.3427, 0.5096, 0.25]], "relaxed_in": "r²SCAN", "starting_structure": "a calculated one from the Materials Project"}, "values": {"host_band_gap_eV": 3.42, "stable_charges": [1, -1], "transition_levels": [{"charges": "+1/-1", "above_valence_band_eV": 1.11, "below_conduction_band_eV": 2.32}]}, "ground_state": {"method": "r²SCAN", "program": "our DFT code", "energy_above_hull_meV_per_atom": 13, "magnetic_order": "none"}, "notes_on_the_results": {"notes": ["As the Fermi level rises through the gap, the defect's charge goes from +1 to −1. (+1/−1) lies 1.11 eV above the valence-band top and 2.32 eV below the conduction-band bottom. It takes more than one electron at once (negative U), and there the charge 0 lies 0.39 eV higher.", "Counting from the valence-band top, the study from r²SCAN's energies, in HSE06's gap of 3.0 eV, has (+1/−1) at 0.81 eV. That puts (+1/−1) 2.23 eV below HSE06's conduction-band bottom.", "At a charge of −1, it has 2 O at 2.10 Å and 3 S at 2.49 to 2.99 Å, where La had 2 O at 2.52 Å and 8 S at 3.03 to 3.29 Å (of which 5 S are now 3.33 to 3.87 Å away), and lies 0.7 Å off the site. At a charge of +1, it has 2 O at 2.07 to 2.11 Å and 3 S at 2.62 to 3.19 Å, where La had 2 O at 2.52 Å and 8 S at 3.03 to 3.29 Å (of which 5 S are now 3.32 to 3.78 Å away), and lies 0.6 Å off the site, and two S have formed a bond of 2.10 Å.", "Much of the conduction-band bottom lies on La, whose 4f levels r²SCAN misplaces, so the defect's levels are less sure than usual.", "The remaining notes are on the crystal's structure and ground state.", "The crystal lies 13 meV per atom above another structure of this formula, one built by analogy with a form of LaGaOSe₂, in space group Pca2_1."]}, "run_times": {"this_property": ["Our DFT code, r²SCAN DFPT permittivity and Born charges with their ground state (20 atoms, 48 k-points, further k-points of its own for the field's response): 25 s on 16 vCPUs (AMD EPYC).", "Our DFT code, RPA@r²SCAN dielectric matrix at one q-point with its ground state (20 atoms, 2 k-points, 1,550 empty bands, 150 eV screening cutoff): 52 s on 16 vCPUs (Intel Xeon).", "Our DFT code, DD-RSH-CAM single point (20 atoms, 24 k-points): 1.8 min on 16 vCPUs (Intel Xeon).", "Our DFT code, DD-RSH-CAM's screened stand-in single point with band energies (20 atoms, 24 k-points, bands at 3 k-points): 5.0 min on 16 vCPUs (Intel Xeon).", "Our DFT code, r²SCAN single point (20 atoms, 24 k-points): 19 s on 4 vCPUs (Intel Xeon).", "Our DFT code, HSE06 single point with band energies (20 atoms, 24 k-points, bands at 3 k-points): 2.1 min on 16 vCPUs (AMD EPYC).", "Our DFT code, r²SCAN single point with band energies (20 atoms, 64 k-points, bands at 4 k-points): 35 s on 4 vCPUs (Intel Xeon).", "Our DFT code, r²SCAN DFPT Γ-point phonons, permittivity and Born charges with their ground state (20 atoms, 48 k-points, further k-points of its own for the field's response): 75 s on 16 vCPUs (AMD EPYC).", "pydefect, finite-size charge corrections, 23 runs: 2 to 4 s each on 4 vCPUs, summing to 62 s.", "Its runs, timed or not, include those on the perfect crystal, and the semilocal search for the defect's structures."]}}